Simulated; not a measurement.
{"formula": "PtSnS", "space_group": "P2_13", "property": "band gap", "method": {"name": "HSE06, without phonons or spin–orbit coupling, but for the values that name the coupling", "program": "dft", "known_error": "In our tests on nine compounds of Pd, Pt or Ir without moments, none an oxide, fluoride or chloride, HSE06 missed the measured gap by 0.3 eV on average, either way."}, "notes": ["HSE06's band edges were sought on its k-mesh, at points where the ground state's bands lie at or near their edges, and where its own levels pointed to a narrower gap. So a place that symmetry doesn't fix is usually taken from those bands, and is only rough.", "The change that spin–orbit coupling makes to the gap is from HSE06 made self-consistent with it.", "Coordinates of k are in the reciprocal axes of the conventional cell."], "values": {"band_gap_eV": 1.13, "gap_type": "indirect", "valence_top_at": "near k = (0.39, 0, 0.33)", "conduction_bottom_at": "near k = (0.17, 0, 0)", "least_direct_gap_eV": 1.48, "least_direct_gap_at": "near k = (0.22, 0, 0.18)", "band_gap_with_spin_orbit_eV": 1.11, "least_direct_gap_with_spin_orbit_eV": 1.43}, "structure": {"cell": {"a": 6.163}, "sites": [["Pt", "4a", 0.0102, 0.0102, 0.0102], ["Sn", "4a", 0.3808, 0.3808, 0.3808], ["S", "4a", 0.6187, 0.6187, 0.6187]], "relaxed_in": "r²SCAN", "starting_structure": "a calculated one from the Materials Project"}, "ground_state": {"method": "r²SCAN", "program": "dft", "energy_above_hull_meV_per_atom": 0, "band_gap_eV": 0.87, "band_gap_with_spin_orbit_eV": 0.84, "magnetic_order": "none"}, "run_times": {"this_property": ["HSE06 single point with band energies, 2 runs (12 atoms): 43 s (3×3×3 k-mesh, bands at 3 k-points) and 57 s (54 k-points, bands at 6 k-points) on 16 vCPUs (AMD EPYC).", "HSE06 single point (12 atoms, 54 k-points): 27 s on 16 vCPUs (AMD EPYC).", "HSE06+SOC single point with band energies (12 atoms, 3×3×3 k-mesh, bands at 3 k-points): 1.7 min on 32 vCPUs (AMD EPYC).", "Together these used 87 vCPU-minutes."]}}